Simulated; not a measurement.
{"step": "MoO2(acac)2* → MoO(acac)2* + O*", "covered_by": "Si*, 20 in the cell, or 11.4 a nm²", "abbreviations": {"acac": "acetylacetonate, C5H7O2"}, "face": "Mo(110)", "about": "Part of a network of reactions for the thermal atomic layer deposition of Mo on itself. The slab was cut from the crystal at rev-vdW-DF2's lattice (a = 3.149 Å), and is 6.7 Å thick, with its lowest 50% of atoms held. In rev-vdW-DF2's tests of this slab with Cl, CO and an adatom, a finer k-mesh than the energies' moved an energy of adsorption by up to 0.03 eV (1.5%), a wider cell (where the site was the same) by 0.02 eV (0.8%), and more held layers by 0.02 eV (0.9%), where the percentages are of those energies' mean size. ", "method": "Plane-wave PAW DFT in our DFT code. rev-vdW-DF2 made the structures and vibrations, from starts that learned potentials proposed, and r²SCAN+rVV10, optB88-vdW and RPBE are single points on those structures. optB88-vdW is close kin to rev-vdW-DF2, so their agreement shows little. RPBE has no dispersion, so it binds large fragments too weakly, to the slab and to each other. A star marks what is adsorbed. Energies are electronic, with no zero-point energy unless they say so. PET-MAD ran with D3 dispersion. The slab is Mo100, with its lowest 50 atoms held, in a cell of 1.75 nm² by 30 Å, with a dipole correction. Its k-mesh is 2×2 shifted for structures and 3×3 for energies, which are extrapolated from a Gaussian smearing of 0.2 eV. Each energy had a search for lower electronic states. rev-vdW-DF2's also tested for a magnet, and the other methods have spin only where it found one. In a bond or a structure the slab's atoms are marked (s) and the layer's (l), and z is from the slab's highest atom under the layer alone. Atoms count as bonded within 1.22 times the sum of their covalent radii plus 0.1 Å, and hollows of different stacking aren't told apart. Wavenumbers are with the slab held still, so by the reduced mass the stretch of a bond to one of its atoms is too low, by up to about half where that atom is much the lighter. The layer is held still too, so the stretch of a heavy atom's bond to one of its light atoms can be several times too low. The layer serves as the surface. Its atoms stay near their places in the lowest arrangement found in which all touch the slab, and none of the slab's moves by over about 1.8 Å. Each energy is taken against that layer alone. Whatever the equation names is added to the whole layer. Whether such a layer would form, or last at a process's temperature, isn't tested here. Each reactant and product is at its lowest found, in a cell of its own with the whole layer. But MoO2(acac)2* was sought by landing the free molecule, so a lower form may lie behind a barrier. A path may pass through such a form, and the values still count from the given one.", "the_layer_alone_in_rev-vdW-DF2": {"copies_by_their_bonds": {"Si to 3 Mo": 12, "Si to 4 Mo": 8}, "contacts_of_bonding_length_between_copies": {"Si–Si": 28}}, "search": "The learned potential PET-MAD began 18 scans and 40 guesses with the bonds half made, and refined the lowest. DFT tried 3 of its lowest paths, and a lower one may exist. Moves between sites are taken to be faster than the step.", "known_errors": ["Against 15 barriers of small molecules on Ru, Rh, Ir and NiAl, derived from measurements (three are those of functionals that match molecular beams, one of them RPBE), the mean absolute error was 0.41 eV (46% of the mean size) in rev-vdW-DF2, 0.50 (55%) in r²SCAN+rVV10, 0.35 (39%) in optB88-vdW and 0.16 (18%) in RPBE. On average rev-vdW-DF2 put the 7 from the gas 0.56 eV (77%) too low, the 5 splittings on the surface 0.29 eV (31%) too low and the 3 recombinations 0.28 eV (22%) too high. In rev-vdW-DF2, 29 differences between them of over 0.2 eV (0.87 on average) were 58% off, and 86% had the right sign. So rev-vdW-DF2 missed our pass mark (0.2 eV and 25%, with differences under 50% off and 85% right in sign). RPBE met it. Trends between faces are barely tested. No measured case had a halogen, a precursor or a large ligand, or was on Mo or a silicide.", "In all 26 whole reactions that were checked against tabulated enthalpies (of metal halides, carbonyls and RuO₄), all four methods put the way from the gaseous precursor to the film too far uphill, by a mean 1.6 to 1.9 eV a molecule (47% to 57% of the mean size). Their spread doesn't show this error, and how it's shared among the steps is unknown.", "That check is of clean faces. Among spectators only two values were checked, water's binding among O on Ru and CO's barrier to burning among O on Rh (with 0.44 of a layer, against the measured 0.5), and the mean absolute error was 0.18 eV (20% of the mean size) in rev-vdW-DF2, 0.33 (37%) in r²SCAN+rVV10, 0.18 (21%) in optB88-vdW and 0.27 (30%) in RPBE. These are too few for a pass.", "A lower arrangement may exist. A fragment that is no step's reactant has seldom had such a start.", "Of 161 random states and tops on covered faces, a search twice as long from another seed found one lower by over 0.1 eV for 29 (18%), by 1.12 eV at most, and only a higher one for 25. It found one for 1 of the 2 that had none.", "In 14 random cases with no spin in the narrower cells, VASP's r²SCAN+rVV10 gave the saddles' heights over their two ends within 0.008 eV of this program's on average (1.0% of their mean size), and 0.04 eV at worst."], "outcome": "On the lowest proposed path DFT couldn't converge this step's saddle, so the barrier is only an estimate, which may be too high or too low. The top is no stationary point: DFT relaxed it with its reacting coordinates held where PET-MAD's path was highest, and with springs on any other bond within the adsorbate that was about to part. Its distances from the slab were held too, as a first relaxation slid away from that point or was otherwise unsound. ", "top_above_the_free_molecule_eV": {"clean": {"rev-vdW-DF2": -5.81, "r²SCAN+rVV10": -6.43, "optB88-vdW": -5.75, "RPBE": -2.28}}, "in_rev-vdW-DF2": {"apart": {"MoO2(acac)2*": "O to 1 Si (×2)"}, "at_the_top": {"bonds_to_the_slab_Å": {"Mo1–Si(l)": [2.65, 2.67], "O30–Si(l)": [1.73, 1.74], "O31–Si(l)": [1.65, 2.08]}, "own_bonds_Å": {"C2–C6": 1.5, "Mo1–O7": 2.04, "C6–O7": 1.29, "C6–C8": 1.4, "C8–C10": 1.4, "C10–C11": 1.5, "Mo1–O15": 2.04, "C10–O15": 1.3, "C16–C20": 1.5, "Mo1–O21": 2.15, "C20–O21": 1.28, "C20–C22": 1.4, "C22–C24": 1.4, "C24–C25": 1.49, "Mo1–O29": 2.02, "C24–O29": 1.3, "Mo1–O30": 2.35, "Mo1–O31": 2.26}, "bader_charge_e": -2.35, "bader_charges_e": {"Mo1": 1.82, "C2": 0.01, "C6": 0.72, "O7": -1.1, "C8": -0.03, "C10": 0.7, "C11": 0.01, "O15": -1.1, "C16": 0.0, "C20": 0.74, "O21": -1.12, "C22": -0.04, "C24": 0.71, "C25": 0.02, "O29": -1.1, "O30": -1.61, "O31": -1.48}, "work_function_eV": {"the_layer_alone": 5.12, "with_it": 4.2}, "moment_of_the_cell_μB": 1.47, "wavenumbers_cm-1": "153i 40 46 55 62 73 83 86 92 97 105 117 125 141 149 164 176 179 180 198 217 239 253 260 278 290 293 322 409 420 438 445 513 528 533 544 553 578 628 631 657 669 675 766 777 927 931 935 941 994 996 1002 1004 1006 1007 1011 1018 1161 1170 1268 1278 1326 1335 1342 1342 1344 1345 1396 1397 1406 1412 1418 1423 1425 1428 1496 1511 1517 1523 2917 2919 2921 2932 2988 2997 3001 3002 3051 3051 3051 3053 3112 3122"}}, "notes": ["MoO2(acac)2* is bound differently on the clean face (Mo to 4 Mo; C to 1 Mo (×2); C to 3 Mo; H to 1 Mo; O to 1 Mo; O to 3 Mo (×2)), so the two faces' values are of unlike states.", "MoO2(acac)2* is taken as it lands from the gas, with no full bond from its Mo to the slab. A form with one may be much lower, and may be the one in which it lands on another face.", "The two faces' tops are bound in unlike ways, so their difference includes a change of path."], "doubts": ["Some of these results are doubtful; see the notes after them."], "notes_on_the_results": {"doubts": ["In rev-vdW-DF2 1 of 4 starts of MoO2(acac)2* on the clean face didn't stay as they were. The lowest of those became MoO(acac)2* + O*, 0.04 eV below the given state, which may be short-lived.", "The top moves an atom of the slab or the layer by 0.9 Å, so it doesn't simply lie on the face as that was cut."]}, "run_times": ["a search for a fragment's layers with the learned potential PET-MAD (137 atoms): 3,176 s on 16 vCPUs (AMD EPYC).", "anneals by molecular dynamics, and relaxations with a learned potential, and not DFT (120 atoms): 84 s on one shared H100.", "relaxations with a learned potential, and not DFT (120 atoms): 1 s on one shared H100.", "rev-vdW-DF2 relaxation of a slab in our DFT code, 5 runs (120 atoms): 150 to 527 s each on 16 vCPUs (AMD EPYC, Intel Xeon).", "rev-vdW-DF2 single point on a slab in our DFT code, with a search for lower electronic states, 2 runs (120 atoms): 283 to 469 s each on 16 vCPUs (AMD EPYC, Intel Xeon).", "a search for a fragment's poses with the learned potential PET-MAD (151 atoms): 3,599 s on 16 vCPUs (Intel Xeon).", "a search for a step's saddles with the learned potential PET-MAD (151 atoms): 3,837 s on 16 vCPUs (AMD EPYC).", "a run of our DFT code that needed more memory, 2 runs (120 to 151 atoms): 296 to 6,277 s each on 16 vCPUs (Intel Xeon).", "rev-vdW-DF2 search for a saddle and its ends in our DFT code, with the learned potential PET-MAD choosing the steps (151 atoms): 22,570 s on 32 vCPUs (AMD EPYC).", "rev-vdW-DF2 single point on a slab in our DFT code, with a search for lower electronic states, 2 runs (120 to 151 atoms): 638 to 782 s each on 32 vCPUs (Intel Xeon).", "r²SCAN+rVV10 single point on a slab in our DFT code, with a search for lower electronic states (120 atoms): 301 s on 16 vCPUs (AMD EPYC).", "optB88-vdW single point on a slab in our DFT code, with a search for lower electronic states (120 atoms): 123 s on 16 vCPUs (AMD EPYC).", "RPBE single point on a slab in our DFT code, with a search for lower electronic states (120 atoms): 168 s on 16 vCPUs (AMD EPYC).", "rev-vdW-DF2 relaxation of a held top in our DFT code, with the learned potential PET-MAD choosing the steps (151 atoms): 1,630 s on 16 vCPUs (Intel Xeon).", "r²SCAN+rVV10 single point on a slab in our DFT code, with a search for lower electronic states (151 atoms): 788 s on 32 vCPUs (Intel Xeon).", "optB88-vdW single point on a slab in our DFT code, with a search for lower electronic states (151 atoms): 451 s on 32 vCPUs (AMD EPYC).", "RPBE single point on a slab in our DFT code, with a search for lower electronic states (151 atoms): 322 s on 32 vCPUs (AMD EPYC).", "rev-vdW-DF2 force constants of an adsorbate by finite differences in our DFT code, 6 runs (151 atoms): 2,358 to 6,616 s each on 16 vCPUs (AMD EPYC, Intel Xeon)."]}